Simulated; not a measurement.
{"formula": "Re3HS4", "space_group": "C2/m", "property": "electric field gradients and quadrupole couplings", "method": {"name": "r²SCAN", "program": "dft", "known_error": "In our tests on 74 crystals, 83 quadrupole couplings of various elements lay typically 10% from the measured ones, and within 25% four times in five, though small ones can be far off."}, "notes": ["The gradients are for atoms at rest. Vzz is the tensor's principal value of largest size. A coupling is the size of eQVzz/h, for the isotope's tabulated quadrupole moment Q (Stone, IAEA, INDC(NDS)-0833, 2021). A site's number counts its element's sites in the structure's order. The gradients are calculated with harder PAW data than usual, which can change the gradients at elements other than Re by about a tenth.", "Spin–orbit coupling is left out, which can move the gradients at and beside Re. In our tests it moved some heavy elements' by next to nothing, and Bi's in Bi₂Se₃ by over half.", "Our tests had no ²H.", "The remaining notes are on the crystal's structure and ground state.", "The gap in r²SCAN is typically 20 to 30% too narrow, by our tests.", "With spin–orbit coupling a gap in r²SCAN is usually too narrow, so it needn't be nearer the real one than the gap without."], "caution": "Some of these results are doubtful; see the notes after them.", "values": {"sites": {"Re1": {"Vzz_1e21_V_per_m2": -11.5, "asymmetry": 0.83, "Vzz_axis": "along b (towards a neighbouring S)", "isotope": "187Re", "quadrupole_coupling_size_MHz": 541, "highest_NQR_line_MHz": 147}, "Re2": {"Vzz_1e21_V_per_m2": -5.2, "asymmetry": 0.7, "Vzz_axis": "towards a neighbouring S", "isotope": "187Re", "quadrupole_coupling_size_MHz": 244, "highest_NQR_line_MHz": 67.8}, "H": {"Vzz_1e21_V_per_m2": 1.86, "asymmetry": 0.01, "isotope": "2H", "quadrupole_coupling_size_MHz": 0.129, "highest_NQR_line_MHz": 0.097}, "S1": {"Vzz_1e21_V_per_m2": 3.81, "asymmetry": 0.74, "isotope": "33S", "quadrupole_coupling_size_MHz": 6.39, "highest_NQR_line_MHz": 3.48}, "S2": {"Vzz_1e21_V_per_m2": -1.0, "asymmetry": 0.91, "isotope": "33S", "quadrupole_coupling_size_MHz": 1.67, "highest_NQR_line_MHz": 0.944}, "S3": {"Vzz_1e21_V_per_m2": -0.7, "asymmetry": 0.78, "isotope": "33S", "quadrupole_coupling_size_MHz": 1.18, "highest_NQR_line_MHz": 0.647}}}, "structure": {"cell": {"a": 10.126, "b": 10.364, "c": 6.4, "beta": 111.24}, "sites": [["Re", "4i", 0.0731, 0, 0.3071], ["Re", "8j", 0.1265, 0.1257, 0.9975], ["H", "4e", 0.25, 0.25, 0], ["S", "4i", 0.1823, 0, 0.7247], ["S", "4i", 0.3021, 0, 0.2786], ["S", "8j", 0.0679, 0.2319, 0.2833]], "relaxed_in": "r²SCAN", "starting_structure": "a guess, made by putting other elements into another crystal's structure, and relaxing or resizing it with learned potentials"}, "ground_state": {"method": "r²SCAN", "program": "dft", "energy_above_hull_meV_per_atom": 0, "magnetic_order": "none"}, "notes_on_the_results": {"notes": ["By Löwdin's projections, Re1's d orbitals hold 5.84 electrons, and dxy + dx²−y² − (dxz + dyz)/2 − dz² is −0.06, with z along the axis of Vzz; Re2's d orbitals hold 5.83 electrons, and dxy + dx²−y² − (dxz + dyz)/2 − dz² is −0.02, with z along the axis of Vzz. These counts move charge from anions to cations, so they compare only between sites with like neighbours, and to about 0.03 electron. A positive imbalance makes Vzz more positive, but uneven p orbitals, which aren't counted, often outweigh it.", "Where the asymmetry is near 1, Vzz's sign and axis say little."]}, "run_times": {"this_property": ["r²SCAN single point with electric field gradients (16 atoms, 120 k-points, 800 eV cutoff): 38 s on 16 vCPUs (Intel Xeon).", "r²SCAN single point (16 atoms, 120 k-points): 9 s on 16 vCPUs (AMD EPYC).", "Together these used 13 vCPU-minutes."]}}